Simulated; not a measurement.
{"formula": "RbV5Se8", "space_group": "C2/m", "property": "relaxed structure and formation energy", "method": {"name": "r²SCAN", "program": "dft", "known_error": "On magnetic metals in our tests, it missed measured formation enthalpies by 0.08 eV per atom and volumes by 2% on average. Its competing phases and elements may have used one too. Put on one zero, their energies agreed within 0.13 meV per atom in nine of ten, but about one magnetic run in fifty ended in another state."}, "notes": ["A learned potential took the relaxation's first steps, and DFT finished it. No distortion of lower symmetry was looked for, except any that an order of spins or orbitals brings, so the crystal may be unstable against one.", "The hull is built from a list of measured and predicted phases of these elements, in the same method. Most of those were relaxed by a learned potential and then loosely by DFT, which in a few left the potential's cell as it was.", "In our tests the cohesive energies of 22 transition metals missed by 0.4 eV per atom on average, and a compound carries its elements' errors in proportion.", "A label such as V1 counts that element's sites, in the structure's order.", "The formation energy is relative to bcc Rb, bcc V and trigonal Se.", "Our list of phases has no other structure of this formula, so none was compared.", "r²SCAN can give a metal moments that are too large, or that the real one lacks, and can choose the wrong order.", "r²SCAN's large moments on V made several metals' volumes over 5% too large in our tests."], "caution": "Some of these results are doubtful; see the notes after them.", "structure": {"cell": {"a": 18.589, "b": 3.678, "c": 9.174, "beta": 103.58}, "sites": [["Rb", "2a", 0, 0, 0], ["V", "2d", 0, 0.5, 0.5], ["V", "4i", 0.1517, 0, 0.493], ["V", "4i", 0.206, 0, 0.8373], ["Se", "4i", 0.071, 0, 0.6689], ["Se", "4i", 0.261, 0, 0.3477], ["Se", "4i", 0.3338, 0, 0.0087], ["Se", "4i", 0.4114, 0, 0.6731]], "relaxed_in": "r²SCAN", "before_relaxation": {"source": "a calculated one from the Materials Project", "space_group": "C2/m", "cell": {"a": 18.807, "b": 3.707, "c": 9.021, "beta": 104.09}, "sites": [["Rb", "2a", 0, 0, 0], ["V", "2d", 0, 0.5, 0.5], ["V", "4i", 0.1513, 0, 0.4903], ["V", "4i", 0.2123, 0, 0.846], ["Se", "4i", 0.072, 0, 0.6711], ["Se", "4i", 0.2607, 0, 0.3452], ["Se", "4i", 0.3364, 0, 0.013], ["Se", "4i", 0.4122, 0, 0.6765]]}}, "values": {"formation_energy_eV_per_atom": -1.072, "energy_above_hull_meV_per_atom": 0, "cohesive_energy_eV_per_atom": 4.24, "band_gap_eV": 0.0, "states_at_fermi_level_per_eV_per_atom": 0.19, "unenhanced_sommerfeld_coefficient_mJ_per_K2_per_mol_of_atoms": 0.45, "density_g_per_cm3": 5.29, "volume_Å3_per_atom": 21.78, "magnetic_order": "ferromagnetic", "kind_of_order_is_decided_in_this_method": true, "net_moment_μB_per_formula_unit": 10.0, "dimensions_of_bonding": 3, "is_polar": false, "nearest_neighbours_Å": {"V–Se": 2.45, "Rb–Se": 3.57}, "neighbours": {"Rb": "10 Se (4 at 3.57, 2 at 3.58 and 4 at 3.61 Å)", "V1": "6 Se (2 at 2.54 and 4 at 2.56 Å) [VSe₆ octahedron, angles 87 to 93°]", "V2 and V3": "6 Se at 2.45 to 2.68 Å and 1 V at 3.08 Å [VSe₆ octahedron, angles 81 to 97°]", "Se1": "4 V (1 at 2.45, 2 at 2.56 and 1 at 2.62 Å) and 1 Rb at 3.58 Å", "Se2": "5 V (2 at 2.65, 2 at 2.67 and 1 at 2.68 Å)", "Se3 and Se4": "3 V at 2.50 to 2.54 Å and 2 Rb at 3.57 to 3.61 Å"}, "shortest_distances_of_other_pairs_Å": {"Rb–Rb": 3.68}, "lowest_mixture_of_other_formulas": [{"formula": "V3Se4", "space_group": "C2/m", "share_of_atoms": 0.5, "formation_energy_eV_per_atom": -1.047, "structure_is_from": "the Materials Project"}, {"formula": "V5Se8", "space_group": "C2/m", "share_of_atoms": 0.309, "formation_energy_eV_per_atom": -0.98, "structure_is_from": "the Materials Project"}, {"formula": "Rb3VSe4", "space_group": "Pnma", "share_of_atoms": 0.191, "formation_energy_eV_per_atom": -1.284, "structure_is_from": "Alexandria"}], "energy_above_that_mixture_meV_per_atom": 0}, "notes_on_the_results": {"notes": ["The states at the Fermi level are averaged over about 0.1 eV. Its bands overlap so little that this average may be what gives it most of them, so they and the Sommerfeld coefficient are only rough.", "Through its 6 Se, V1 shares edges with 6 V, and corners with 4 V (V–Se–V 130°). Through its 6 Se, V2 shares a face with 1 V, edges with 6 V, and corners with 4 V (V–Se–V 129°). Through its 6 Se, V3 shares a face with 1 V, edges with 4 V, and corners with 6 V (V–Se–V 129 to 130°). That count leaves out Rb.", "It has no gap, as the valence and conduction bands overlap, by at least 0.09 eV.", "Its bands, in r²SCAN, touch or overlap only slightly, and that functional can close a real gap."]}, "run_times": {"relaxation_and_ground_state": ["r²SCAN single point (14 atoms, 40 k-points, spin-polarised): 21 s on 4 vCPUs (AMD EPYC).", "r²SCAN single point, 33 runs: from 10 s (14 atoms, 192 k-points, light settings) to 4.8 min (56 atoms, 120 k-points, spin-polarised) on 16 vCPUs, summing to 29 min.", "r²SCAN relaxation, 5 runs (spin-polarised): from 38 s (28 atoms, 40 k-points, 6 steps) to 4.1 min (28 atoms, 75 k-points, 14 steps) on 16 vCPUs (AMD EPYC), summing to 9.1 min.", "r²SCAN single point with band energies, 4 runs (14 atoms, 480 k-points, spin-polarised): from 60 s (bands at 26 k-points) to 3.1 min (bands at 204 k-points) on 16 vCPUs, summing to 7.3 min.", "Together these used 12 vCPU-hours."]}}